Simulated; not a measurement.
{"property": "migration barrier of a dopant or an impurity", "host": "SnO2", "host_structure": "rutile", "guest": "Na", "defect": "interstitial Na", "charge": 1, "unpaired_electrons": 0, "choice_of_charge": "Only this charge was tried. It needn't be the stable one at a given Fermi level.", "definition": "The highest point of the lowest path that was found on which the guest can travel without end in at least one direction, counted from the defect's lowest form (a form is a relaxed local minimum), at a fixed charge and spin. As for diffusion in equilibrium, the path needn't pass through that form, though a guest that starts there has to get out of it first. The guest may take a host atom's site while that atom stays beside it (within 3.3 Å for the lowest form, unless the path has a lower one, and about 4.7 Å on the way, or 0.3 Å more in the larger cell). It leaves out the energy to form the defect, and any trapping at others.", "method": "Plane-wave PAW DFT in our DFT code, on the host's r²SCAN lattice, with the supercell fixed and all atoms free. Forms were relaxed from many starts and joined by climbing-image elastic bands, in r²SCAN at 420 eV, in 72 sites with one mean-value k-point. The search then went on from its low forms and hops in 270 sites with one mean-value k-point. In all it took 56 relaxations and 25 bands in r²SCAN. r²SCAN's barrier is from single points on the deciding structures, at 520 eV with 2×2×2 k-points. HSE06's adds to each of those the change from r²SCAN to HSE06 in the 72-site cell, where both relaxed the forms and the bands. HSE06 had no search of its own. The barrier has no spin polarisation. Single points at 420 eV, with the searches' k-points, then tested the lowest form and the highest saddle against r²SCAN's triplet and, if that lay under 2.5 eV above, against a start with opposite spins. Warnings about magnetism can come from those. A charged cell has a uniform background, and no correction, which would nearly cancel in a barrier. There is no zero-point, thermal, spin–orbit or added dispersion term.", "known_errors": "Against measured barriers of interstitials, r²SCAN missed 13 in covalent semiconductors, mostly silicon, by 0.11 eV on average (at worst 0.75 too low); 5 of H, Li and He in TiO₂, SnO₂ and In₂O₃ by 0.42 eV on average (at worst 1.15 too low); and 10 loosely measured ones, most in nitrides, by 0.43 eV on average (at worst 1.15 too low). HSE06 did about as well. None was of a halogen or in HfO₂, ZrO₂ or Al₂O₃, and a measured barrier can include trapping or be along a harder direction. The search can miss a lower form or path. A second one, with other random starts and twice the effort, moved 3 of 97 barriers by over 0.1 eV. VASP, on the same structures, came within 0.02 eV of 18 r²SCAN barriers of closed-shell defects in hosts with a gap, on average, and 0.11 at worst.", "migration_barrier_eV": {"r2SCAN": 0.26, "HSE06": 0.24}, "r2SCAN_barrier_is_for_travel": "along [0 0 1]", "directions": {"about": "These are r²SCAN's as relaxed, and those by extent count from form A. Directions and planes are in the conventional cell, and stand for their equivalents, which together may span more dimensions than one path does. All but the lowest had a lighter search, and so are upper bounds.", "r2SCAN_barriers_by_extent_of_travel_eV": {"along [0 0 1]": 0.26, "in all three dimensions": 2.71}}, "path": {"about": "Structures and energies here are r²SCAN's as relaxed, before the final single points, and energies count from form A. A letter stands for all of a form's copies by symmetry, and a hop may be taken either way. Up to five of the lowest forms are listed, with those on the path. Other atoms than those named may lie well off their sites.", "forms": {"A": {"r2SCAN_energy_eV": 0.0, "is": "Na between the sites. Nearest to the guest are 2 O at 2.02 Å and 4 O at 2.25 Å."}}, "hops": [{"hop": 1, "between": ["A", "A"], "largest_moves": "Na by 1.6 Å", "r2SCAN_energies_along_it_eV": [0.0, 0.13, 0.26, 0.13, 0.0], "is_the_highest": true}], "a_sequence_of_hops_that_repeats": [1], "at_the_highest_saddle": "Nearest to the guest are 4 O at 2.05 Å."}, "r2SCAN_as_relaxed_by_sites_in_the_supercell_eV": {"72": 0.28, "270": 0.26, "72, for the larger cell's form and saddle": 0.28}, "structures": {"about": "The cells are the host's r²SCAN ones. The atoms are those within 4.5 Å of the guest, in Å from it, as r²SCAN relaxed them. The saddle needn't lie beside the lowest form.", "space_group": "P4_2/mnm (136)", "conventional_cell_ang": [[4.76, 0.0, 0.0], [0.0, 4.76, 0.0], [0.0, 0.0, 3.2]], "supercell_ang": [[14.28, 0.0, 0.0], [0.0, 14.28, 0.0], [0.0, 0.0, 16.002]], "lowest_form": ["Na 0.00 0.00 0.00", "O 1.14 1.67 0.00", "O -1.14 -1.67 0.00", "O -1.42 0.87 1.51", "O 1.42 -0.87 1.51", "O -1.42 0.87 -1.51", "O 1.42 -0.87 -1.51", "Sn 2.61 0.06 0.00", "Sn -2.61 -0.06 0.00", "Sn 0.01 2.46 -1.61", "Sn -0.01 -2.46 -1.61", "Sn 0.01 2.46 1.61", "Sn -0.01 -2.46 1.61", "O -0.93 3.31 0.00", "O 0.93 -3.31 0.00", "O 0.92 1.46 -3.18", "O -0.92 -1.46 -3.18", "O 0.92 1.46 3.18", "O -0.92 -1.46 3.18", "O -3.37 -0.92 -1.65", "O 3.37 0.92 -1.65", "O 3.37 0.92 1.65", "O -3.37 -0.92 1.65", "Sn -2.36 0.02 -3.19", "Sn 2.36 -0.02 -3.19", "Sn 2.36 -0.02 3.19", "Sn -2.36 0.02 3.19", "O -3.89 1.48 0.00", "O 3.89 -1.48 0.00", "O 1.45 3.90 -1.62", "O -1.45 -3.90 -1.62", "O 1.45 3.90 1.62", "O -1.45 -3.90 1.62"], "highest_saddle": ["Na 0.00 0.00 0.00", "O -1.05 -1.59 0.77", "O 1.05 1.59 0.77", "O -1.59 1.05 -0.77", "O 1.59 -1.05 -0.77", "Sn -2.57 -0.03 0.82", "Sn 2.57 0.03 0.82", "Sn -0.03 2.57 -0.82", "Sn 0.03 -2.57 -0.82", "O -1.42 0.87 2.32", "O 1.42 -0.87 2.32", "O -0.87 -1.42 -2.32", "O 0.87 1.42 -2.32", "Sn 0.02 2.39 2.40", "Sn -0.02 -2.39 2.40", "Sn -2.39 0.02 -2.40", "Sn 2.39 -0.02 -2.40", "O -0.93 3.35 0.82", "O 0.93 -3.35 0.82", "O -3.35 -0.93 -0.83", "O 3.35 0.93 -0.83", "O 3.35 0.93 2.44", "O -3.35 -0.93 2.44", "O -0.93 3.35 -2.44", "O 0.93 -3.35 -2.44", "O -3.91 1.47 0.81", "O -1.47 -3.91 -0.81", "O 3.91 -1.47 0.81", "O 1.47 3.91 -0.81", "O -0.92 -1.45 3.99", "O 0.92 1.45 3.99", "O -1.45 0.92 -3.99", "O 1.45 -0.92 -3.99"]}, "warnings_in_any_run_including_those_set_aside": {"cutoff_below_recommended": "The cutoff of 420 eV is below the recommended 500 eV.", "neb_end_point": "The last end point is at least 2.354 eV higher than another geometry on the same side of the energy maximum, so the barrier from this end point is underestimated.", "lost_moment": "An atom or the cell lost its initial magnetic moment."}, "run_times": ["a first look at one charge, with several r²SCAN relaxations side by side, in our DFT code (73 atoms): 169 s on 16 vCPUs (AMD EPYC).", "a stretch of the search, which is many r²SCAN relaxations and elastic bands, in our DFT code, 2 runs (73 to 271 atoms): 1,044 to 2,668 s each on 16 vCPUs (AMD EPYC).", "r²SCAN single point, in our DFT code, 2 runs (73 atoms): 16 to 19 s each on 16 vCPUs (AMD EPYC).", "r²SCAN single point, at the higher cutoff and on the finer mesh, in our DFT code, 2 runs (271 atoms): 316 to 443 s each on 16 vCPUs (AMD EPYC).", "relaxations in r²SCAN and then in HSE06, in our DFT code (73 atoms): 59 s on 16 vCPUs (AMD EPYC).", "elastic bands in r²SCAN and then in HSE06, with their ends' relaxations, in our DFT code (73 atoms): 222 s on 16 vCPUs (AMD EPYC).", "HSE06 single point, in our DFT code (73 atoms): 59 s on 16 vCPUs (AMD EPYC).", "r²SCAN single points that test a closed shell against spin-polarised states, in our DFT code, 3 runs (73 to 271 atoms): 38 to 670 s each on 16 vCPUs (AMD EPYC)."]}